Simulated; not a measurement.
{"formula": "Li2IrO3", "space_group": "C2/m", "property": "the phonon spectrum, its stability, and the vibrational entropy and zero-point energy", "method": {"name": "harmonic phonons, starting from the crystal as relaxed in r²SCAN", "program": "dft", "settings": {"functional": "r2SCAN"}, "run_in": "r²SCAN", "by_quantity": ["highest phonon at Γ without LO–TO splitting: r²SCAN, harmonic"], "in_general": "Force constants come from frozen waves, after relaxing the crystal again if the functional is another, and the LO–TO splitting from Born charges. Anharmonicity is left out, so a structure that heat keeps stable can have imaginary modes. Soft modes depend strongly on the cell, and therefore on the functional. Nine in ten simple crystals' entropies lie within 6% of measured ones (76 tests; CRC Handbook; Robie and Hemingway, 1995). The DFT code gives the forces and Born charges. Our own scripts find the force constants and frequencies at the calculated wavevectors. phonopy interpolates between them, and the scripts sum over its modes."}, "caution": "Some of these results are doubtful; see the notes after them.", "structure": {"cell": {"a": 5.051, "b": 8.872, "c": 5.097, "beta": 108.97}, "sites": [["Li", "2a", 0, 0, 0], ["Li", "2d", 0, 0.5, 0.5], ["Li", "4g", 0, 0.3426, 0], ["Ir", "4h", 0, 0.17, 0.5], ["O", "4i", 0.2334, 0, 0.7318], ["O", "8j", 0.25, 0.1702, 0.2613]], "relaxed_in": "r²SCAN", "starting_structure": "a calculated one from the Open Quantum Materials Database"}, "values": {"has_no_imaginary_phonon_by_r²SCAN": false, "lowest_optical_phonon_at_Γ_(negative_if_imaginary)_by_r²SCAN_in_cm⁻¹": 4, "highest_phonon_at_Γ_without_the_LO_shift_by_r²SCAN_in_cm⁻¹": 633, "lowest_phonon_among_the_waves_that_double_the_cell_(negative_if_imaginary)_by_r²SCAN_in_cm⁻¹": -117, "most_imaginary_phonon_(negative_or_0_if_there_is_none)_by_r²SCAN_in_cm⁻¹": -117, "top_of_the_phonon_spectrum_by_r²SCAN_in_cm⁻¹": 646, "mean_phonon_frequency_by_r²SCAN_in_cm⁻¹": null, "ratio_of_the_lowest_phonon_gap's_upper_edge_to_its_lower_(1_if_there_is_no_gap)_by_r²SCAN": null, "zero-point_energy_by_r²SCAN_in_meV_per_atom": null, "vibrational_entropy_at_298_K_by_r²SCAN_in_J/(K·mol_of_atoms)": null, "harmonic_heat_capacity_at_298_K_by_r²SCAN_in_J/(K·mol_of_atoms)": null}, "notes_on_the_results": {"notes": ["Harmonic phonons with r²SCAN, by frozen waves at 8 distinct wavevectors, interpolated by phonopy from a superlattice that is at least 10 Å across. The k-mesh here reaches 45 Å, and not a metal's usual 48 or more, to fit in a usual run's memory and time. With its moments it has less symmetry than is printed, which can split modes. With so small a gap the electrons are smeared by 0.15 eV, as a metal's are, which can put some of them across it. The band gap in r²SCAN is too small for Born charges, so the LO–TO splitting is left out near Γ, and the top of each band of modes may be too low.", "Stability: there are imaginary modes at 5 of the 8 wavevectors that were calculated. The lowest mode is 117i cm⁻¹ at q = (1/2, 1/2, 0). It has 71% of its kinetic energy on Ir and 27% on O. O moves furthest. So the crystal would distort at 0 K, unless zero-point motion prevents it. Heat can make such a structure stable, which harmonic phonons can't show. Here q is in the reciprocal axes of the conventional cell. After ≡ comes the shortest equivalent wavevector.", "At Γ the optical modes are at 4, 157, 168, 212, 223, 233, 271, 281, 287, 298, 305, 324, 334, 341, 355, 356, 368, 387, 399, 406, 432, 454, 487, 488, 497, 502, 509, 521, 532, 537, 546, 563 and 633 cm⁻¹. The whole spectrum's top is 646 cm⁻¹.", "On the zone's boundary, where a wave doubles the cell, the lowest mode at each point is 117i cm⁻¹ at q = (1/2, 1/2, 0), 102i cm⁻¹ at q = (1/2, 1/2, 1/2), 71i cm⁻¹ at q = (1, 0, 1/2) ≡ (0, 1, 1/2), 57i cm⁻¹ at q = (1, 0, 0) ≡ (0, 1, 0) and 40i cm⁻¹ at q = (0, 0, 1/2).", "The following don't count as values, since they need every mode to be real. With every imaginary mode, which is 2.4% of all, taken as a real one of the same size, the sums over the zone give a mean frequency of 354 cm⁻¹, a zero-point energy of 65.9 meV per atom, and at 298 K an entropy of 18.3 and a heat capacity of 19.2 J/(K·mol of atoms).", "Dispersion: every mode's frequency in cm⁻¹ along three lines from Γ, in the reciprocal axes of the conventional cell, up to the wave that doubles the primitive cell. A point with * is interpolated. The moments make some equivalent directions unlike. Each line is only one of those, and its indices don't say how it lies beside the spins' layers.", "Along (ζ, 0, 0), ζ = 0: 0 (×3), 4, 157, 168, 212, 223, 233, 271, 281, 287, 298, 305, 324, 334, 341, 355, 356, 368, 387, 399, 406, 432, 454, 487, 488, 497, 502, 509, 522, 532, 537, 546, 563, 633; ζ = 5/12*: 78i, 79, 90, 130, 149, 172, 182, 223, 241, 271, 283, 289, 297, 312, 321, 328, 339, 345, 356, 375, 391, 400, 407, 427, 449, 471, 475, 499, 512, 519, 523, 537, 540, 563, 589, 625; ζ = 1/2*: 73i, 93, 103, 129, 140, 166, 184, 222, 237, 265, 280, 293, 306, 315, 321, 327, 339, 347, 358, 373, 390, 399, 407, 424, 453, 470, 477, 494, 512, 520, 525, 535, 542, 566, 598, 622; ζ = 1: 57i, 95, 97, 121, 136, 160, 190, 231, 248, 249, 274, 284, 295, 298, 309, 333, 338, 351, 351, 357, 398, 398, 413, 429, 479, 489, 500, 504, 510, 522, 525, 537, 539, 556, 597, 612.", "Along (0, ζ, 0), ζ = 0: as above; ζ = 1/2*: 61i, 48, 76, 90, 154, 176, 192, 233, 237, 265, 270, 276, 294, 309, 317, 334, 341, 351, 355, 362, 391, 397, 407, 430, 474, 489, 493, 508, 514, 515, 520, 530, 537, 547, 575, 626; ζ = 7/12*: 61i, 57, 82, 102, 150, 179, 187, 233, 238, 267, 270, 273, 293, 309, 316, 334, 341, 351, 354, 360, 393, 397, 408, 430, 478, 491, 494, 505, 514, 518, 521, 530, 537, 549, 580, 623; ζ = 1: 57i, 95, 97, 121, 136, 160, 190, 231, 248, 249, 274, 284, 295, 298, 309, 333, 338, 351, 351, 357, 398, 398, 413, 429, 479, 489, 500, 504, 510, 522, 525, 537, 539, 556, 597, 612.", "Along (0, 0, ζ), ζ = 0: as above; ζ = 1/4*: 26i, 40, 44, 79, 153, 169, 212, 220, 240, 268, 277, 285, 296, 312, 321, 337, 347, 351, 359, 364, 383, 398, 406, 431, 456, 476, 489, 500, 503, 513, 521, 529, 536, 550, 576, 639; ζ = 1/2: 40i, 57, 64, 110, 150, 169, 211, 215, 257, 258, 276, 286, 295, 315, 317, 342, 346, 354, 357, 361, 370, 402, 412, 430, 458, 469, 486, 502, 506, 517, 522, 525, 540, 552, 589, 642."], "on_the_method": {"caveats": ["The band gap in r²SCAN is too small for Born charges, so the LO–TO splitting is left out near Γ, and the top of each band of modes may be too low.", "Stability: there are imaginary modes at 5 of the 8 wavevectors that were calculated.", "The following don't count as values, since they need every mode to be real. With every imaginary mode, which is 2.4% of all, taken as a real one of the same size, the sums over the zone give a mean frequency of 354 cm⁻¹, a zero-point energy of 65.9 meV per atom, and at 298 K an entropy of 18.3 and a heat capacity of 19.2 J/(K·mol of atoms)."]}}, "run_times": {"this_calculation": ["r²SCAN single point, 178 runs (spin-polarised): from 26 s (24 atoms, 400 k-points) to 9.6 min (48 atoms, 200 k-points) on 16 vCPUs, summing to 6.6 h.", "phonopy, phonon spectrum and thermal properties from given force constants (12 atoms): 3 s on 4 vCPUs (AMD EPYC).", "phonopy, phonon dispersion from given force constants (12 atoms): 2 s on 4 vCPUs (AMD EPYC).", "Together these used 106 vCPU-hours."]}}